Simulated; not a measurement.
{"material": "PtSn₄ on Ga₂AsSb(001)", "family": "metallic compounds on III–V and II–VI semiconductors", "design": {"semiconductor": "Ga2AsSb", "face": "(001)", "contact": "PtSn4"}, "name": "PtSn₄ on Ga₂AsSb(001)", "semiconductor": "Ga2AsSb", "semiconductor_face": "(001)", "contact": "PtSn4", "contact_structure": "relaxed from COD 1522862", "contact_space_group": "Ccce", "spin": "none, so any magnetic order is left out", "terminating_element": null, "segregated_element": null, "method": "Periodic cells of alternating semiconductor and contact, each with two interfaces and its own orientation of the contact, which takes the strain. The learned potential PET-MAD chose each cell's endings and arrangement. Our DFT code then relaxed all but the semiconductor's middle in r²SCAN (PAW, 480 eV). A barrier joins r²SCAN's Fermi level to the bulk's HSE06 band edges through the electrostatic potential in that middle, with spin–orbit coupling in the valence edge. It and the interface energy are means of the cell's two interfaces. The interface energy is against the bulk semiconductor and the strained contact, whose strain energy is the learned potential's, at the chemical potentials given, which are in the middle of any range that is left free, and against the pure element for any added atoms. That with no reservoir has each cell at the potentials that favour it least, of those that the two crystals allow with the difference between the two mixed elements held as given. A relaxation has settled once its forces are under 0.12 eV/Å and the next step promises under 0.03 eV, or once they are under 0.35 eV/Å and two steps have gained under 0.03 eV.", "check_against_measurements": {"summary": "This method failed its comparison with measurements on such contacts. Against 47 published barriers of cleanly laid contacts on III–V crystals, nearly all pure metals and two on an antimony-covered face, it was 0.30 eV off (root mean square), and 0.19 eV too low on average. The difference between two contacts on one crystal was 0.22 eV off, which is worse than the 0.17 eV of predicting none, though the difference between two semiconductors under one metal did beat that. These compounds, the ordered alloys and interface energies are unchecked. So these values are this method's, and aren't known to be a real contact's.", "properties": {}}, "notes": ["with one cell, the barrier is that of the arrangement found, and another search could give a different one", "arsenic's chemical potential is against its layers as r²SCAN relaxed them, which lie much further apart than in grey arsenic", "every interface is clean and at 0 K; the search lets the outer 3 to 4 Å of each crystal mix, which for a reactive metal can take up most or all of the contact, as that may be only 11 Å thick", "the search is short and can miss the lowest arrangement, and the barriers have no image lowering or band bending", "the k-mesh is shifted to leave out the zone's centre, so states at a band's very edge aren't sampled; a negative barrier means that the Fermi level lies in the band, and its size is rough", "VASP supplied the band edges' small steps from the k-mesh to the true extrema, and the spin–orbit shift", "the two mixed elements' chemical potentials differ as the energies of formation of GaAs and GaSb do, or as nearly as the contact allows", "Ga₂AsSb is an ordered crystal, which stands for the alloy with equal parts", "a parent compound's calculated gap is 0.2 to 0.4 eV too narrow, so this crystal's is probably narrower than the real alloy's"], "caution": "Some of these results are doubtful; see the notes after them.", "electron_barrier_eV": 0.18, "hole_barrier_eV": 0.23, "hse06_band_gap_eV": 0.41, "interface_energy_J_per_m2": 0.53, "interface_energy_with_no_reservoir_J_per_m2": 0.64, "values_are": "means over the cells", "cells_without_a_result": 0, "barrier_standard_error_eV": 0.14, "barrier_standard_error_is": "from the 0.14 eV by which such a contact's cells usually scatter", "chemical_potentials_against_the_elements_eV": {"Ga": -0.2, "As": -0.63, "Sb": -0.2, "Pt": -0.8, "Sn": -0.2}, "cells": [{"contact_face": "(010)", "contact_strains_percent": [2.6, 2.0], "area_angstrom2": 87.2, "formula": "As20Ga42Pt12Sb25Sn45", "electron_barrier_eV": 0.18, "hole_barrier_eV": 0.23, "interface_energy_J_per_m2": 0.53, "k_mesh": [4, 4, 1], "largest_force_eV_per_angstrom": 0.09, "relaxation_settled": true, "thickest_mixed_layer_angstrom": 0.0, "contact_atoms": 57, "contact_atoms_over_3.6_angstrom_from_the_semiconductors": 40, "structure_from_the_learned_potential": {"lattice_angstrom": [[4.176, 8.351, 0.0], [-8.351, 4.176, 0.0], [0.076, 3.484, 42.891]], "species": ["Sn", "Sn", "Sn", "Pt", "Sn", "Sn", "Sn", "Sn", "Pt", "Sn", "Pt", "Pt", "Ga", "Ga", "Sb", "Sb", "Sb", "Sb", "Sb", "Ga", "Ga", "Ga", "Ga", "Ga", "As", "As", "As", "As", "As", "Ga", "Ga", "Ga", "Ga", "Ga", "Sb", "Sb", "Sb", "Sb", "Sb", "Ga", "Ga", "Ga", "Ga", "Ga", "As", "As", "As", "As", "As", "Ga", "Ga", "Ga", "Ga", "Ga", "Sb", "Sb", "Sb", "Sb", "Sb", "Ga", "Ga", "Ga", "Ga", "Ga", "As", "As", "As", "As", "As", "Ga", "Ga", "Ga", "Ga", "Ga", "Sb", "Sb", "Sb", "Sb", "Sb", "Ga", "Ga", "Ga", "Ga", "Ga", "As", "As", "As", "As", "As", "Ga", "Ga", "Ga", "Ga", "Ga", "Sb", "Sb", "Sb", "Sb", "Sb", "Sn", "Sn", "Sn", "Sn", "Sn", "Sn", "Sn", "Sn", "Sn", "Sn", "Sn", "Sn", "Sn", "Pt", "Pt", "Pt", "Pt", "Sn", "Sn", "Sn", "Sn", "Sn", "Sn", "Sn", "Sn", "Sn", "Sn", "Sn", "Sn", "Sn", "Sn", "Sn", "Sn", "Pt", "Pt", "Pt", "Pt", "Sn", "Sn", "Sn", "Sn", "Sn", "Sn", "Sn", "Sn"], "cartesian_positions_angstrom": [[-0.277, 4.101, -13.868], [-5.86, 7.197, -13.864], [-3.745, 4.225, -13.778], [-6.388, 4.44, -13.61], [-2.544, 7.182, -13.699], [-0.637, 0.83, -13.705], [2.397, 6.309, -13.548], [0.421, 9.032, -13.457], [-0.136, 6.506, -12.646], [-2.133, 10.392, -12.514], [-4.245, 8.772, -12.338], [-2.095, 2.667, -12.186], [-6.278, 5.632, -11.489], [-1.938, 5.127, -11.562], [-4.15, 2.202, -10.42], [-4.029, 6.382, -10.323], [-0.195, 2.142, -10.335], [-4.779, 10.338, -10.224], [0.631, 6.307, -10.165], [0.092, 8.472, -8.739], [-4.176, 4.229, -8.712], [-0.105, 0.027, -8.721], [0.071, 4.177, -8.647], [-4.208, 8.382, -8.555], [-6.304, 4.16, -7.371], [2.086, 4.103, -7.19], [2.077, 8.386, -7.236], [-2.072, 4.213, -7.322], [-2.036, 8.378, -7.348], [-2.086, 10.448, -5.935], [-6.274, 6.186, -5.888], [2.082, 6.259, -5.892], [-2.08, 2.14, -5.902], [-2.08, 6.29, -5.93], [-4.176, 2.088, -4.326], [-4.176, 6.264, -4.326], [-4.176, 10.439, -4.326], [0.0, 2.088, -4.326], [0.0, 6.264, -4.326], [-4.176, 4.176, -2.748], [-4.176, 8.351, -2.748], [0.0, 0.0, -2.748], [0.0, 4.176, -2.748], [0.0, 8.351, -2.748], [-6.264, 4.176, -1.374], [2.088, 4.176, -1.374], [2.088, 8.351, -1.374], [-2.088, 4.176, -1.374], [-2.088, 8.351, -1.374], [-2.088, 10.439, 0.0], [-6.264, 6.264, 0.0], [2.088, 6.264, 0.0], [-2.088, 2.088, 0.0], [-2.088, 6.264, 0.0], [-4.176, 2.088, 1.579], [-4.176, 6.264, 1.579], [-4.176, 10.439, 1.579], [0.0, 2.088, 1.579], [0.0, 6.264, 1.579], [-4.176, 4.176, 3.158], [-4.176, 8.351, 3.158], [0.0, 0.0, 3.158], [0.0, 4.176, 3.158], [0.0, 8.351, 3.158], [-6.264, 4.176, 4.531], [2.088, 4.176, 4.531], [2.088, 8.351, 4.531], [-2.088, 4.176, 4.531], [-2.088, 8.351, 4.531], [-2.089, 10.441, 5.909], [-6.267, 6.264, 5.904], [2.091, 6.264, 5.904], [-2.088, 2.087, 5.908], [-2.087, 6.264, 5.906], [-4.178, 6.253, 7.484], [0.005, 6.265, 7.486], [0.001, 2.077, 7.492], [-4.176, 2.082, 7.494], [-4.178, 10.438, 7.495], [0.017, 4.175, 9.057], [-4.184, 8.34, 9.061], [0.021, 8.347, 9.076], [-4.19, 4.172, 9.071], [-8.349, 4.171, 9.086], [-2.081, 4.201, 10.437], [-6.261, 8.34, 10.444], [-2.086, 8.314, 10.446], [-6.262, 4.125, 10.473], [2.093, 8.393, 10.478], [2.09, 6.271, 11.793], [-6.256, 6.236, 11.805], [-2.11, 2.174, 11.854], [-2.05, 10.352, 11.851], [-2.093, 6.253, 11.858], [-4.177, 10.441, 13.394], [0.011, 2.065, 13.413], [0.047, 6.337, 13.439], [-4.216, 6.143, 13.454], [-4.171, 2.103, 13.508], [0.678, 4.196, 15.162], [-4.781, 8.311, 15.164], [0.962, 8.387, 15.225], [-5.137, 4.121, 15.319], [4.109, 8.333, 15.401], [-1.6, 1.696, 17.934], [-2.329, 10.791, 17.929], [-3.721, 4.482, 17.913], [-0.188, 8.009, 17.921], [2.57, 6.601, 17.984], [-3.716, 8.107, 17.926], [-6.506, 5.902, 17.998], [-0.242, 4.388, 17.954], [-6.146, 8.337, 19.376], [-4.059, 2.069, 19.359], [-1.967, 6.251, 19.211], [-8.228, 4.16, 19.468], [-1.643, 8.671, 20.718], [0.435, 2.422, 20.79], [0.468, 5.911, 20.715], [-5.762, 3.828, 20.737], [1.833, 8.672, 20.744], [-4.403, 6.574, 20.695], [-4.373, 10.064, 20.762], [-2.305, 3.815, 20.737], [0.836, 4.85, 23.615], [-5.431, 2.805, 23.628], [-7.522, 5.604, 23.67], [-1.284, 7.636, 23.578], [-4.699, 11.17, 23.584], [-2.637, 4.838, 23.631], [-4.766, 7.611, 23.604], [-2.662, 1.384, 23.624], [-5.093, 5.219, 25.081], [1.166, 7.301, 24.967], [-0.908, 3.117, 25.048], [-2.998, 9.386, 24.994], [-0.617, 5.549, 26.4], [-6.861, 3.466, 26.445], [-6.778, 6.95, 26.656], [-0.553, 9.045, 26.39], [-5.468, 9.696, 26.3], [-3.374, 3.46, 26.49], [-3.266, 6.916, 26.347], [-1.233, 0.691, 26.446]]}, "structure_relaxed_in_r2scan": {"lattice_angstrom": [[4.176, 8.351, 0.0], [-8.351, 4.176, 0.0], [0.138, 3.517, 42.89]], "species": ["Sn", "Sn", "Sn", "Pt", "Sn", "Sn", "Sn", "Sn", "Pt", "Sn", "Pt", "Pt", "Ga", "Ga", "Sb", "Sb", "Sb", "Sb", "Sb", "Ga", "Ga", "Ga", "Ga", "Ga", "As", "As", "As", "As", "As", "Ga", "Ga", "Ga", "Ga", "Ga", "Sb", "Sb", "Sb", "Sb", "Sb", "Ga", "Ga", "Ga", "Ga", "Ga", "As", "As", "As", "As", "As", "Ga", "Ga", "Ga", "Ga", "Ga", "Sb", "Sb", "Sb", "Sb", "Sb", "Ga", "Ga", "Ga", "Ga", "Ga", "As", "As", "As", "As", "As", "Ga", "Ga", "Ga", "Ga", "Ga", "Sb", "Sb", "Sb", "Sb", "Sb", "Ga", "Ga", "Ga", "Ga", "Ga", "As", "As", "As", "As", "As", "Ga", "Ga", "Ga", "Ga", "Ga", "Sb", "Sb", "Sb", "Sb", "Sb", "Sn", "Sn", "Sn", "Sn", "Sn", "Sn", "Sn", "Sn", "Sn", "Sn", "Sn", "Sn", "Sn", "Pt", "Pt", "Pt", "Pt", "Sn", "Sn", "Sn", "Sn", "Sn", "Sn", "Sn", "Sn", "Sn", "Sn", "Sn", "Sn", "Sn", "Sn", "Sn", "Sn", "Pt", "Pt", "Pt", "Pt", "Sn", "Sn", "Sn", "Sn", "Sn", "Sn", "Sn", "Sn"], "cartesian_positions_angstrom": [[-0.298, 4.11, -13.855], [-5.872, 7.217, -13.854], [-3.745, 4.261, -13.782], [-6.398, 4.424, -13.612], [-2.533, 7.171, -13.68], [-0.636, 0.846, -13.725], [2.35, 6.305, -13.577], [0.439, 9.046, -13.434], [-0.132, 6.527, -12.616], [-2.126, 10.408, -12.478], [-4.25, 8.818, -12.366], [-2.081, 2.702, -12.166], [-6.258, 5.67, -11.518], [-1.944, 5.167, -11.543], [-4.132, 2.19, -10.415], [-4.032, 6.314, -10.259], [-0.169, 2.162, -10.34], [-4.786, 10.338, -10.223], [0.626, 6.305, -10.134], [0.077, 8.473, -8.723], [-4.186, 4.192, -8.674], [-0.109, 0.038, -8.74], [0.073, 4.174, -8.632], [-4.203, 8.383, -8.564], [-6.318, 4.15, -7.361], [2.089, 4.1, -7.181], [2.078, 8.382, -7.239], [-2.069, 4.196, -7.309], [-2.04, 8.378, -7.334], [-2.092, 10.445, -5.931], [-6.273, 6.176, -5.888], [2.085, 6.258, -5.894], [-2.075, 2.134, -5.898], [-2.081, 6.284, -5.928], [-4.176, 2.088, -4.326], [-4.176, 6.264, -4.326], [-4.176, 10.439, -4.326], [0.0, 2.088, -4.326], [0.0, 6.264, -4.326], [-4.176, 4.176, -2.748], [-4.176, 8.351, -2.748], [0.0, 0.0, -2.748], [0.0, 4.176, -2.748], [0.0, 8.351, -2.748], [-6.264, 4.176, -1.374], [2.088, 4.176, -1.374], [2.088, 8.351, -1.374], [-2.088, 4.176, -1.374], [-2.088, 8.351, -1.374], [-2.088, 10.439, 0.0], [-6.264, 6.264, 0.0], [2.088, 6.264, 0.0], [-2.088, 2.088, 0.0], [-2.088, 6.264, 0.0], [-4.176, 2.088, 1.579], [-4.176, 6.264, 1.579], [-4.176, 10.439, 1.579], [0.0, 2.088, 1.579], [0.0, 6.264, 1.579], [-4.176, 4.176, 3.158], [-4.176, 8.351, 3.158], [0.0, 0.0, 3.158], [0.0, 4.176, 3.158], [0.0, 8.351, 3.158], [-6.264, 4.176, 4.531], [2.088, 4.176, 4.531], [2.088, 8.351, 4.531], [-2.088, 4.176, 4.531], [-2.088, 8.351, 4.531], [-2.088, 10.441, 5.911], [-6.266, 6.265, 5.903], [2.094, 6.262, 5.904], [-2.087, 2.086, 5.909], [-2.085, 6.264, 5.909], [-4.18, 6.258, 7.478], [0.01, 6.267, 7.482], [0.003, 2.085, 7.487], [-4.175, 2.087, 7.488], [-4.177, 10.44, 7.491], [0.018, 4.179, 9.055], [-4.182, 8.342, 9.056], [0.024, 8.35, 9.066], [-4.19, 4.177, 9.063], [-8.349, 4.177, 9.075], [-2.083, 4.22, 10.42], [-6.257, 8.343, 10.437], [-2.083, 8.311, 10.424], [-6.262, 4.124, 10.451], [2.094, 8.412, 10.457], [2.091, 6.288, 11.773], [-6.242, 6.23, 11.795], [-2.114, 2.197, 11.83], [-2.047, 10.346, 11.819], [-2.095, 6.264, 11.852], [-4.168, 10.47, 13.355], [0.007, 2.069, 13.374], [0.046, 6.361, 13.409], [-4.203, 6.138, 13.443], [-4.177, 2.121, 13.466], [0.664, 4.212, 15.119], [-4.767, 8.331, 15.122], [0.94, 8.406, 15.198], [-5.173, 4.125, 15.286], [4.109, 8.35, 15.349], [-1.603, 1.657, 18.016], [-2.343, 10.812, 17.986], [-3.729, 4.454, 17.914], [-0.167, 8.004, 17.932], [2.606, 6.585, 18.0], [-3.74, 8.092, 17.883], [-6.544, 5.926, 18.031], [-0.231, 4.374, 17.915], [-6.152, 8.344, 19.454], [-4.066, 2.064, 19.424], [-1.954, 6.225, 19.261], [-8.229, 4.162, 19.551], [-1.659, 8.661, 20.739], [0.444, 2.447, 20.846], [0.454, 5.946, 20.754], [-5.748, 3.845, 20.789], [1.811, 8.653, 20.828], [-4.395, 6.537, 20.709], [-4.37, 10.035, 20.791], [-2.28, 3.802, 20.771], [0.822, 4.844, 23.595], [-5.423, 2.809, 23.628], [-7.524, 5.568, 23.656], [-1.286, 7.634, 23.573], [-4.721, 11.148, 23.558], [-2.657, 4.847, 23.619], [-4.761, 7.61, 23.583], [-2.68, 1.416, 23.616], [-5.105, 5.222, 25.09], [1.174, 7.305, 24.943], [-0.915, 3.101, 25.036], [-2.992, 9.391, 24.992], [-0.616, 5.551, 26.363], [-6.87, 3.448, 26.481], [-6.785, 6.944, 26.628], [-0.536, 9.046, 26.395], [-5.457, 9.723, 26.325], [-3.372, 3.479, 26.496], [-3.247, 6.933, 26.342], [-1.228, 0.69, 26.428]]}}], "notes_on_the_results": {"notes": ["at electron barriers under 0.19 eV the Fermi level is inside r²SCAN's own conduction band, whose electrons may hold the barrier up", "the search could add or remove atoms at the chemical potentials given, as if from a reservoir, and the interface energy includes what that gained; had the two crystals been their only source, with pure elements left over or the alloy's proportions shifted, the same cells would give 0.64 J/m², or less if those elements reacted in turn", "along (001) this ordered alloy is a stack of pure planes, and the search tried only three of each face's four endings, so which parent compound's layer meets the contact, and a surplus of up to a plane, may come from that limit or from only a slight preference"]}, "run_times": ["structure search with the learned potential PET-MAD, 3 runs (129 to 144 atoms): 445 to 598 s each on 16 vCPUs (AMD EPYC, Intel Xeon).", "r²SCAN relaxation in our DFT code (144 atoms): 231 s on 16 vCPUs (Intel Xeon).", "r²SCAN single point in our DFT code (144 atoms): 645 s on 60 vCPUs (AMD EPYC)."]}